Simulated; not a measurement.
{"formula": "TaMoIr6", "space_group": "P-6m2", "property": "plasma frequency and Fermi velocity", "method": {"name": "r²SCAN", "program": "The DFT code and BoltzTraP2 26.3.1", "known_error": "In our tests on 28 metals, its plasma frequencies missed the measured ones by 13% in the median and were mostly too high, most of all in the magnets Fe and FeSn, at 1.7 and 2.6 times the measured."}, "notes": ["BoltzTraP2 interpolated the bands from 915 irreducible k-points. The sums over the Fermi surface are at 300 K, without spin–orbit coupling. The plasma frequency is Drude's, unscreened. All electrons are taken to have one mean free path λ, which isn't calculated. Correlations that make electrons heavier are left out."], "values": {"plasma_frequency_eV": 4.86, "rms_fermi_velocity_1e5_m_per_s": 5.54, "resistivity_times_mean_free_path_1e-16_ohm_m2": 12.3, "lowest_plasma_frequency_eV": 4.73, "highest_plasma_frequency_eV": 5.11, "resistivity_times_mean_free_path_along_best_axis_1e-16_ohm_m2": 11.1, "resistivity_times_mean_free_path_along_worst_axis_1e-16_ohm_m2": 13.0}, "structure": {"cell": {"a": 5.523, "c": 4.419}, "sites": [["Ta", "1a", 0, 0, 0], ["Mo", "1d", "1/3", "2/3", 0.5], ["Ir", "3j", 0.4993, 0.5007, 0], ["Ir", "3k", 0.8299, 0.1701, 0.5]], "relaxed_in": "r²SCAN", "starting_structure": "a calculated one from the Open Quantum Materials Database"}, "ground_state": {"method": "r²SCAN", "program": "dft", "energy_above_hull_meV_per_atom": 2, "magnetic_order": "none"}, "notes_on_the_results": {"notes": ["The plasma frequency is 4.73 eV in the ab plane and 5.11 along c, with a root mean square of 4.86. On their own k-mesh, these sums have 0.43 states per eV and atom at the Fermi level.", "The resistivity times λ is 13.0 × 10⁻¹⁶ Ω m² in the ab plane and 11.1 along c, with a harmonic mean of 12.3."]}, "run_times": {"this_property": ["r²SCAN single point with band energies, 2 runs (8 atoms, 441 k-points): 19 s (bands at 72 k-points) and 26 s (bands at 152 k-points) on 4 vCPUs (AMD EPYC).", "r²SCAN single point with band energies, 5 runs (8 atoms, 441 k-points): from 15 s (bands at 363 k-points) to 22 s (bands at 915 k-points) on 16 vCPUs (AMD EPYC), summing to 92 s.", "BoltzTraP2, band interpolation and Boltzmann transport, 4 runs (8 atoms, 7 bands): from 9 s (72 irreducible k-points) to 17 s (915 irreducible k-points) on 4 vCPUs (AMD EPYC), summing to 50 s.", "Together these used 31 vCPU-minutes."]}}